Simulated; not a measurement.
{"formula": "NiSn(PO4)2", "space_group": "P2_1/m", "property": "Bader charges", "method": {"name": "r²SCAN+U (U = 2.4 eV on Ni), with Bader's analysis of the density", "program": "our DFT code", "known_error": "In our tests on over 100 crystals, our DFT code's and VASP's mean charges of an element differed by 0.01 e in the median, and by about 0.3 e at most, in perchlorates, where our DFT code's match a calculation with all the electrons."}, "notes": ["A Bader charge is not an oxidation state: in a salt it's usually smaller, and in an alloy it also counts how the atoms share the space.", "Our own script averages the atoms' charges, and gives any maximum of the density on a bond between two like atoms of a non-metal or metalloid to those atoms.", "The values leave out spin–orbit coupling.", "The remaining notes are on the crystal's structure and ground state.", "In our tests on oxides of divalent Mn or Ni, the gap in r²SCAN with a U was mostly too narrow, by up to 1.8 eV.", "r²SCAN+U can choose the wrong magnetic order, or give one to a crystal that really has none."], "structure": {"cell": {"a": 4.856, "b": 5.828, "c": 9.839, "beta": 90.27}, "sites": [["Ni", "2e", 0.0725, 0.25, 0.2253], ["Sn", "2e", 0.4385, 0.25, 0.7258], ["P", "2e", 0.6142, 0.25, 0.4097], ["P", "2e", 0.8739, 0.25, 0.9144], ["O", "2e", 0.1822, 0.25, 0.8834], ["O", "2e", 0.309, 0.25, 0.3888], ["O", "2e", 0.6865, 0.25, 0.5618], ["O", "2e", 0.8291, 0.25, 0.0643], ["O", "4f", 0.2372, 0.5424, 0.6607], ["O", "4f", 0.2764, 0.5466, 0.1621]], "relaxed_in": "r²SCAN+U (U = 2.4 eV on Ni)", "starting_structure": "a calculated one from the Materials Project"}, "values": {"mean_charges_e": {"Ni": 1.45, "Sn": 2.7, "P": 3.87, "O": -1.49}, "mean_basin_volumes_Å3": {"Ni": 9.3, "Sn": 10.0, "P": 2.8, "O": 14.3}}, "ground_state": {"method": "r²SCAN+U", "program": "our DFT code", "energy_above_hull_meV_per_atom": 33, "magnetic_order": "antiferromagnetic"}, "run_times": {"this_property": ["Our DFT code, r²SCAN+U single point with Bader charges (48 atoms, 64 k-points, spin-polarised): 89 s on 16 vCPUs (AMD EPYC)."]}}